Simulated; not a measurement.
{"formula": "RuAsTe", "space_group": "P2_1", "property": "orbital make-up of the electronic states", "method": {"name": "r²SCAN, with Löwdin's projections of the states", "program": "our DFT code", "known_error": "In our tests on 61 crystals, our DFT code and VASP agreed within 0.05 eV on a centre and 1 point on a share nine times in ten, but another choice of orbitals often changes a share by 10 to 60% of itself, and typically moves a centre by 0.1 eV, or by 0.3 for an early metal's d and 0.7 for a metal's p."}, "notes": ["Our DFT code projects the states on free atoms' orbitals, made orthogonal by Löwdin's method, and our own script averages over energy, so counts and shares are approximate.", "A shell's centre is the mean energy of the middle 80% of its filled states, over all its element's atoms, and its marks are the means around their 10% and 90% points. Its count includes its share of the bonds, so a formally empty shell has one too.", "Energies are from the valence-band top, and states are counted down to −12 eV, or −17 for As 4s, As 4p, Te 5s and Te 5p. A shell may have gaps between its marks, so its centre is a mean and needn't be a level. Weight in a distant band can pull a mark far out, and the centre too.", "The shares of the highest filled and the lowest empty state are means over any states that are degenerate with them. Those within 0.3 eV can differ, since a flatter band nearby can outweigh that state.", "The rest of the states lies in shells that aren't named, such as most elements' outer s, or in no orbital, as between the atoms. Most metals' empty p shells aren't projected on, so their neighbours' counts and shares take in part of that weight.", "These states are calculated without spin–orbit coupling, which would split Te 5p."], "caution": "The crystal's structure or ground state is in some doubt; see the notes after the results.", "values": {"filled_shells": {"Ru 4d": {"electrons_per_atom": 7.4, "centre_eV": -2.23, "lower_mark_eV": -4.9, "upper_mark_eV": -0.7}, "As 4s": {"electrons_per_atom": 1.7, "centre_eV": -10.8, "lower_mark_eV": -12.7, "upper_mark_eV": -6.9}, "As 4p": {"electrons_per_atom": 3.4, "centre_eV": -3.15, "lower_mark_eV": -6.2, "upper_mark_eV": -0.9}, "Te 5s": {"electrons_per_atom": 1.7, "centre_eV": -11.82, "lower_mark_eV": -13.3, "upper_mark_eV": -7.4}, "Te 5p": {"electrons_per_atom": 3.9, "centre_eV": -3.74, "lower_mark_eV": -6.6, "upper_mark_eV": -1.0}}, "shares_within_0.3_eV_of_the_valence_band_top_percent": {"Ru 4d": 57, "Te 5p": 20, "As 4p": 17, "As 4s": 1, "Te 5s": 1, "the rest": 4}, "shares_within_0.3_eV_of_the_conduction_band_bottom_percent": {"Ru 4d": 57, "Te 5p": 22, "As 4p": 11, "Te 5s": 4, "As 4s": 4, "the rest": 3}, "shares_of_the_highest_filled_state_percent": {"Ru 4d": 50, "As 4p": 22, "Te 5p": 22, "As 4s": 1, "Te 5s": 1, "the rest": 4}, "shares_of_the_lowest_empty_state_percent": {"Ru 4d": 59, "Te 5p": 21, "As 4p": 16, "As 4s": 1, "the rest": 4}}, "structure": {"cell": {"a": 6.37, "b": 6.333, "c": 6.458, "beta": 113.32}, "sites": [["Ru", "2a", 0.2182, 0, 0.4665], ["Ru", "2a", 0.2312, 0.4988, 0.9495], ["As", "2a", 0.1501, 0.3526, 0.5772], ["As", "2a", 0.3534, 0.8596, 0.8699], ["Te", "2a", 0.1607, 0.1251, 0.0689], ["Te", "2a", 0.3476, 0.621, 0.3788]], "relaxed_in": "r²SCAN", "starting_structure": "a calculated one from the Alexandria database"}, "ground_state": {"method": "r²SCAN", "program": "our DFT code", "energy_above_hull_meV_per_atom": 82, "magnetic_order": "none"}, "notes_on_the_results": {"notes": ["The remaining notes are on the crystal's structure and ground state.", "The crystal lies 82 meV per atom above another structure of this formula, one from the Materials Project in space group P2_1/c.", "Without spin–orbit coupling, a narrow gap in r²SCAN of a compound of Sb, Te, Hg or Tl can be too wide as well as too narrow."]}, "run_times": {"this_property": ["Our DFT code, r²SCAN single point with density of states (12 atoms, 5×5×5 k-mesh, 900-point k-mesh for the density of states): 53 s on 16 vCPUs (AMD EPYC)."]}}